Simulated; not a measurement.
{"formula": "Ba2Mg6Al3", "space_group": "P-62m", "property": "plasma frequency and Fermi velocity", "method": {"name": "r²SCAN", "program": "The DFT code and BoltzTraP2 26.3.1", "known_error": "In our tests on 28 metals, its plasma frequencies missed the measured ones by 13% in the median and were mostly too high, most of all in the magnets Fe and FeSn, at 1.7 and 2.6 times the measured."}, "notes": ["BoltzTraP2 interpolated the bands from 378 irreducible k-points. The sums over the Fermi surface are at 300 K, without spin–orbit coupling. The plasma frequency is Drude's, unscreened. All electrons are taken to have one mean free path λ, which isn't calculated. Correlations that make electrons heavier are left out."], "structure": {"cell": {"a": 8.775, "c": 4.778}, "sites": [["Ba", "2c", "1/3", "2/3", 0], ["Mg", "3f", 0.2015, 0, 0], ["Mg", "3g", 0.715, 0, 0.5], ["Al", "3g", 0.3708, 0, 0.5]], "relaxed_in": "r²SCAN", "starting_structure": "a calculated one from the Alexandria database"}, "values": {"plasma_frequency_eV": 3.15, "rms_fermi_velocity_1e5_m_per_s": 4.12, "resistivity_times_mean_free_path_1e-16_ohm_m2": 21.7, "lowest_plasma_frequency_eV": 2.28, "highest_plasma_frequency_eV": 4.41, "resistivity_times_mean_free_path_along_best_axis_1e-16_ohm_m2": 11.5, "resistivity_times_mean_free_path_along_worst_axis_1e-16_ohm_m2": 38.8}, "ground_state": {"method": "r²SCAN", "program": "dft", "energy_above_hull_meV_per_atom": 99, "magnetic_order": "none"}, "notes_on_the_results": {"notes": ["The plasma frequency is 2.28 eV in the ab plane and 4.41 along c, with a root mean square of 3.15. On their own k-mesh, these sums have 0.65 states per eV and atom at the Fermi level.", "The resistivity times λ is 38.8 × 10⁻¹⁶ Ω m² in the ab plane and 11.5 along c, with a harmonic mean of 21.7."]}, "run_times": {"this_property": ["r²SCAN single point with band energies (11 atoms, 200 k-points, bands at 36 k-points): 20 s on 4 vCPUs (Intel Xeon).", "r²SCAN single point with band energies, 6 runs (11 atoms, 200 k-points): from 8 s (bands at 160 k-points) to 31 s (bands at 320 k-points) on 16 vCPUs, summing to 2.1 min.", "BoltzTraP2, band interpolation and Boltzmann transport, 4 runs (11 atoms, 8 bands): from 4 s (36 irreducible k-points) to 6 s (378 irreducible k-points) on 4 vCPUs (AMD EPYC), summing to 21 s.", "Together these used 37 vCPU-minutes."]}}